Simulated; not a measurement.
{"formula": "HfZrFe", "space_group": "C2/m", "property": "electric field gradients and quadrupole couplings", "method": {"name": "r²SCAN", "program": "dft", "known_error": "In our tests on 74 crystals, none a known magnet or with a U, 83 quadrupole couplings lay typically 10% from the measured ones, but small ones can be far off, and in four salts with nearly degenerate d orbitals Fe's Mössbauer splittings were mostly 1.6 to 3 times too large."}, "notes": ["The gradients are for atoms at rest. Vzz is the tensor's principal value of largest size. A coupling is the size of eQVzz/h, for the isotope's tabulated quadrupole moment Q (Stone, IAEA, INDC(NDS)-0833, 2021).", "Spin–orbit coupling is left out, which can move the gradients at and beside Hf. In our tests it moved some heavy elements' by next to nothing, and Bi's in Bi₂Se₃ by over half.", "The gradients are those of the magnetic state, whose order, uneven filling of the orbitals or slight distortion can give a site a gradient or an asymmetry that the structure's symmetry forbids. Where it makes a site's atoms differ, the largest is given. An NQR line leaves out the hyperfine field of that order, which would split it.", "The remaining notes are on the crystal's structure and ground state.", "r²SCAN puts the magnetic metals Cr, Fe and Co too low in energy beside many of their compounds, so one that has been made can seem unstable, most of all where that element is among its competing phases.", "r²SCAN can give a metal moments that are too large, or that the real one lacks, and can choose the wrong order."], "caution": "Some of these results are doubtful; see the notes after them.", "values": {"sites": {"Hf": {"Vzz_1e21_V_per_m2": 8.12, "asymmetry": 0.42, "Vzz_axis": "at 49° to its shortest bond (to Fe)", "isotope": "177Hf", "quadrupole_coupling_size_MHz": 661, "highest_NQR_line_MHz": 139}, "Zr": {"Vzz_1e21_V_per_m2": 3.2, "asymmetry": 0.79, "isotope": "91Zr", "quadrupole_coupling_size_MHz": 13.6, "highest_NQR_line_MHz": 3.73}, "Fe": {"Vzz_1e21_V_per_m2": -3.49, "asymmetry": 0.62}}}, "structure": {"cell": {"a": 10.973, "b": 3.299, "c": 7.469, "beta": 123.65}, "sites": [["Hf", "4i", 0.0886, 0, 0.3794], ["Zr", "4i", 0.3405, 0, 0.9288], ["Fe", "4i", 0.3647, 0, 0.3185]], "relaxed_in": "r²SCAN", "starting_structure": "a calculated one from the Alexandria database"}, "ground_state": {"method": "r²SCAN", "program": "dft", "energy_above_hull_meV_per_atom": 161, "magnetic_order": "antiferromagnetic"}, "notes_on_the_results": {"notes": ["At Zr and Fe, a coarser mesh of k-points may change the gradient by up to a quarter, or by 0.04 × 10²¹ V/m² where it is small."]}, "run_times": {"this_property": ["r²SCAN single point with electric field gradients, 2 runs (12 atoms, spin-polarised): 2.9 min (400 k-points) and 6.2 min (780 k-points) on 16 vCPUs (Intel Xeon)."]}}